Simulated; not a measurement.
{"formula": "Cs2PSe5", "space_group": "P-1", "property": "refractive index and optical absorption", "method": {"name": "r²SCAN+rVV10 by independent particles, moved to HSE06's gap, without excitons, local fields, phonons or spin–orbit coupling", "program": "dft", "known_error": "In our tests on 54 crystals with direct gaps over 1.2 eV, it missed the refractive index measured below the gap by 3% on average, while Abbe numbers were about a quarter too high, and absorption near the edge was often only half the measured."}, "notes": ["Local fields, which are strong in a molecule or a molecular ion, would lower the index most along its bonds, and can halve the birefringence.", "The onsets share the error of HSE06's gap. In our tests on 150 semiconductors to which it gave 1 to 4 eV, HSE06 missed the measured gap by 0.3 eV on average, and was up to about 1 eV too narrow in ionic ones.", "Coordinates of k are in the reciprocal axes of the conventional cell.", "The remaining notes are on the crystal's structure and ground state.", "The gap in r²SCAN+rVV10 is typically 20 to 30% too narrow, by our tests."], "structure": {"cell": {"a": 7.371, "b": 7.434, "c": 10.161, "alpha": 85.92, "beta": 88.45, "gamma": 86.04}, "sites": [["Cs", "2i", 0.1954, 0.3562, 0.361], ["Cs", "2i", 0.2176, 0.7789, 0.9676], ["P", "2i", 0.2514, 0.2886, 0.7799], ["Se", "2i", 0.0198, 0.1648, 0.7061], ["Se", "2i", 0.2708, 0.276, 0.9956], ["Se", "2i", 0.3069, 0.5421, 0.6732], ["Se", "2i", 0.4006, 0.8936, 0.4586], ["Se", "2i", 0.4897, 0.908, 0.2383]], "relaxed_in": "r²SCAN+rVV10", "starting_structure": "a calculated one from the Materials Project"}, "values": {"refractive_index_at_long_wavelengths": 2.24, "electronic_permittivity": 5.01, "refractive_index_at_589_nm": 2.44, "refractive_index_at_589_nm_by_polarisation": {"at 46° from b": 2.29, "at 40° from a": 2.39, "at 13° from c": 2.63}, "birefringence_at_long_wavelengths": 0.265, "birefringence_at_589_nm": 0.342, "abbe_number": null, "onset_of_direct_absorption_at_1_per_μm_eV": 2.45, "onset_above_band_gap_eV": 0.13, "onset_of_direct_absorption_at_10_per_μm_eV": 3.01, "direct_absorption_at_589_nm_per_μm": 0, "efficiency_of_an_ideal_solar_cell_0.5_μm_thick_by_direct_absorption_percent": 12.5}, "ground_state": {"method": "r²SCAN+rVV10", "program": "dft", "energy_above_hull_meV_per_atom": 1, "magnetic_order": "none"}, "notes_on_the_results": {"notes": ["Every transition is moved up by 0.60 eV, which makes the least direct gap 2.45 eV, as in HSE06. The band gap in HSE06 is 2.33 eV, and without phonons nothing is absorbed between the two.", "The transition across r²SCAN+rVV10's least direct gap, at the zone-boundary point k = (0, 0.5, 0.5), is weak: its Kane energy 2|p|²/m is 0.28 eV, as a mean over polarisations. The first transition at that point whose mean Kane energy is 1 eV or more lies 1.41 eV higher.", "Some polarisation reaches 1 per μm at 2.45 eV, and at 2.57 eV all of them do, a spread of 0.12 eV. The first polarisation lies at 41° from c and the last at 31° from a, 77° apart.", "Up to 9 eV, the mean ε₂, smoothed, has peaks of 5.3 at 4.3 eV and 6.0 at 8.0 eV.", "The mean index rises by 0.2275 from 656 to 486 nm, for an Abbe number of 6.3, which doesn't count, since the crystal absorbs at or near those wavelengths.", "Sunlight (AM1.5G) offers 8.6 mA/cm² above the band gap of 2.33 eV, of which a film 500 nm thick on a mirror, with no reflection at its front, absorbs 6.7 by direct transitions. With only the radiative loss of a perfect absorber with that gap, a film's efficiency would be 12.5%."]}, "run_times": {"this_property": ["HSE06 single point with band energies (16 atoms, 18 k-points, bands at 7 k-points): 46 s on 32 vCPUs (AMD EPYC).", "r²SCAN+rVV10 single point with independent-particle optics, 2 runs (16 atoms, 36 k-points): 27 s (1 k-point for the optics, 33 empty bands) and 6.1 min (95 empty bands) on 16 vCPUs (AMD EPYC).", "Together these used 2.2 vCPU-hours."]}}